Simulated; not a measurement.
{"formula": "ZnBeSe2", "space_group": "Pmn2_1", "property": "spin–orbit splittings at the band edges", "method": {"name": "r²SCAN with spin–orbit coupling", "program": "dft", "known_error": "In our tests on 11 semiconductors with no atom heavier than tellurium, r²SCAN's split-off energies were typically 5% under the measured ones (in Carrier and Wei, arXiv:cond-mat/0403409), while its gaps are usually too narrow, and its spin splittings have had only one test against measurement (Sakano et al., arXiv:1205.3005)."}, "notes": ["The bands, and so the gap, were made self-consistent with spin–orbit coupling, with no atom moved.", "The remaining notes are on the crystal's structure and ground state.", "The gap in r²SCAN is typically 20 to 30% too narrow, by our tests."], "structure": {"cell": {"a": 3.816, "b": 7.675, "c": 5.412}, "sites": [["Zn", "2a", 0, 0.1361, 0], ["Be", "2a", 0, 0.6157, 0.0029], ["Se", "2a", 0, 0.3917, 0.2704], ["Se", "2a", 0, 0.8602, 0.2243]], "relaxed_in": "r²SCAN", "starting_structure": "a calculated one from the Alexandria database"}, "values": {"r²SCAN_gap_without_the_coupling_eV": 2.91, "r²SCAN_gap_with_the_coupling_eV": 2.83, "valence_top_at": "Γ", "conduction_bottom_at": "Γ", "valence_split_off_energy_eV": 0.39, "valence_spin_splitting_meV": 0, "valence_spin_splitting_coefficient_α_eV_Å": 0.27, "conduction_spin_splitting_meV": 0, "conduction_spin_splitting_coefficient_α_eV_Å": "under 0.05"}, "ground_state": {"method": "r²SCAN", "program": "dft", "energy_above_hull_meV_per_atom": 20, "magnetic_order": "none"}, "notes_on_the_results": {"notes": ["Without the coupling, the valence edge at Γ has three levels within 191 meV. With it, the second pair of levels there lies 130 meV lower than the first, and the third 474 meV lower. That fits one threefold level which the crystal field has split, with a split-off energy of 386 meV, though the levels' orbitals weren't examined.", "Without the coupling, the conduction edge isn't a threefold level that lies clear of the other bands, so it gets no split-off energy.", "Spins at the valence edge: the band's two branches lie within 1 meV of each other. Near Γ they part by 2αk, with a linear coefficient α of 0.27 eV Å along [1 0 0] and next to nothing across it. The spins keep mostly to one axis, along [0 1 0]. Their component along it makes up 99% of their squared length, with each direction of k weighted by its splitting squared. Rashba's pattern makes up 59% of the spins' squared length, with the same weights.", "Spins at the conduction edge: the band's two branches lie within 1 meV of each other. Near Γ they have no splitting that is linear in k, or one with a coefficient under 0.05 eV Å. The fit gives about 0.025, which is too small to be resolved here."]}, "run_times": {"this_property": ["r²SCAN+SOC single point with band energies (8 atoms, 60 k-points, with a search for the band edges over many further k-points): 21 s on 16 vCPUs (AMD EPYC)."]}}